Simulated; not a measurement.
{"formula": "Zn2SnSe4", "space_group": "I-4", "property": "point defect", "of": {"defect": "Sn vacancy"}, "method": {"name": "HSE06 supercell at one k-point, with the atoms held where r²SCAN+rVV10 left them after a search in PBEsol, and corrected for its size", "program": "VASP 6.6.1, with our DFT code for the band gap and the permittivities, and pydefect 0.10.1 for the correction"}, "notes": ["Charges from +2 to −4 were calculated, in a supercell of 56 atoms whose images lie 11.2 Å apart. There, at one mean-value k-point, away from Γ, VASP relaxed 46 defect structures with PBEsol, and then, with r²SCAN+rVV10, the best at each charge that the defect held. A relaxation stops, often at its first step in the second functional, once it is predicted to gain under 4 meV more in the first or 8 meV in the second, and that gain is counted. One that runs out of steps may have up to 50 meV left. The size correction (after Kumagai and Oba) uses a static permittivity of 10.3 to 10.5 by axis.", "The remaining notes are on the crystal's structure and ground state.", "The gap in r²SCAN+rVV10 is typically 20 to 30% too narrow, by our tests.", "With spin–orbit coupling a gap in r²SCAN+rVV10 is usually too narrow, so it needn't be nearer the real one than the gap without."], "caution": "Some of these results are doubtful; see the notes after them.", "values": {"host_band_gap_eV": 1.77, "stable_charges": [2, 1, 0, -1, -2], "further_charges_may_be_stable": true, "transition_levels": [{"charges": "+2/+1", "above_valence_band_eV": 0.76, "below_conduction_band_eV": 1.01}, {"charges": "+1/0", "above_valence_band_eV": 1.11, "below_conduction_band_eV": 0.66}, {"charges": "0/-1", "above_valence_band_eV": 1.51, "below_conduction_band_eV": 0.26}, {"charges": "-1/-2", "above_valence_band_eV": 1.67, "below_conduction_band_eV": 0.1}]}, "structure": {"cell": {"a": 5.586, "c": 11.244}, "sites": [["Zn", "2a", 0, 0, 0], ["Zn", "2c", 0, 0.5, 0.25], ["Sn", "2b", 0, 0, 0.5], ["Se", "8g", 0.2277, 0.2586, 0.8634]], "relaxed_in": "r²SCAN+rVV10", "starting_structure": "a calculated one from the Alexandria database"}, "ground_state": {"method": "r²SCAN+rVV10", "program": "our DFT code", "energy_above_hull_meV_per_atom": 27, "magnetic_order": "none"}, "notes_on_the_results": {"notes": ["VASP then ran HSE06 on six of the defect's structures and on the perfect cell, with the atoms held. Those are the states that were stable in r²SCAN or might become so, and the hybrid hasn't tested any other charge. The valence-band top is the perfect cell's highest level, moved by r²SCAN's step from its k-point to the true top, and the gap of 1.8 eV is HSE06's by our DFT code. These values leave out spin–orbit coupling, which narrows the ground state's gap by 0.11 eV.", "As the Fermi level rises through the gap, the defect's charge goes from +2 to +1, then 0, then −1, then −2. (+2/+1) lies 0.76 eV above the valence-band top and 1.01 eV below the conduction-band bottom. (+1/0) lies 1.11 eV above the valence-band top and 0.66 eV below the conduction-band bottom. (0/−1) lies 1.51 eV above the valence-band top and 0.26 eV below the conduction-band bottom. (−1/−2) lies 1.67 eV above the valence-band top and 0.10 eV below the conduction-band bottom.", "Counting from the valence-band top, the study from r²SCAN+rVV10's energies, in the same gap, has (+2/+1) at 0.59 eV; (+1/0) at 1.03 eV; (0/−1) at 1.23 eV; (−1/−2) at 1.40 eV.", "At a charge of −2, with two unpaired electrons and 86% of the atoms' spin on four Se, its 4 nearest Se (at first 2.55 Å away) move by 0.1 to 0.5 Å inwards. At a charge of −1, with one unpaired electron and 82% of the atoms' spin on two Se, one Se atom nearby moves 1.3 Å towards the site, and then has 1 Se at 2.48 Å and 2 Zn at 2.53 Å. At a charge of 0, one Se atom nearby moves 3.1 Å, into the empty site, and then has 3 Se at 2.51 to 2.61 Å. At a charge of +1, with one unpaired electron and 89% of the atoms' spin on four Se, one Se atom nearby moves 2.7 Å, into the empty site, and then has 3 Se at 2.51 Å. At a charge of +2, one Se atom nearby moves 2.5 Å, into the empty site, and then has 3 Se at 2.41 Å.", "At a charge of −2 or above, the vacancy's holes can bond the anions around it in many ways. So further starting structures brought those anions together, or moved one towards the empty site. The most promising new structures, if any, were also relaxed in r²SCAN+rVV10, and count where it finds them clearly lower. A still lower one isn't ruled out. That near the conduction-band bottom, and at so high a charge, (−1/−2) may not lie in the gap at all, given the error of the correction for the cell's size.", "Each charge's spin was chosen at a k-point that splits degenerate levels, and in PBEsol unless another came close there, so a higher one may be the true one. At a charge of 0, +1 and +2 it has in effect become Se on Sn's site beside a vacancy of Se. No barrier to that change was calculated, so a plain vacancy may persist, with other levels. Only the nearest neighbours are listed, so longer bonds may be left out.", "The study in r²SCAN has these doubts, which the hybrid hasn't tested. With the Fermi level at the conduction-band bottom, Zn on Sn's site and a distant vacancy of Zn together cost 2.4 eV less, so there this vacancy may turn into such a pair.", "In r²SCAN another spin lay about as low at a charge of −2. The hybrid wasn't run with that spin, so such a charge may be more stable than it seems here.", "The charge −1 is stable by only 0.08 eV, which is within this method's error, so it may not be stable at all.", "Another form of this crystal is 2 meV per atom lower, so this one may be unstable to a distortion that this supercell can't hold."], "on_the_method": {"known_error": "This sort of defect wasn't checked systematically, but donors' levels deeper than 0.1 eV were 0.3 eV from measured ones on average, and anion vacancies' 0.5 eV."}}, "run_times": {"this_property": ["Our DFT code, r²SCAN single point, 2 runs (7 atoms): 6 s (4×4×4 k-mesh) and 11 s (245 k-points) on 4 vCPUs (AMD EPYC).", "Our DFT code, r²SCAN single point with band energies, 3 runs (7 atoms): from 7 s (4×4×4 k-mesh, bands at 3 k-points) to 11 s (4×4×4 k-mesh, bands at 49 k-points) on 4 vCPUs (AMD EPYC), summing to 26 s.", "Our DFT code, HSE06 single point with band energies (7 atoms, 5×5×5 k-mesh, bands at 2 k-points): 86 s on 16 vCPUs (AMD EPYC).", "Our DFT code, r²SCAN DFPT Γ-point phonons, permittivity and Born charges with their ground state (7 atoms, 128 k-points, further k-points of its own for the field's response): 49 s on 16 vCPUs (AMD EPYC).", "pydefect, finite-size charge corrections, 48 runs: 2 to 4 s each on 4 vCPUs (AMD EPYC), summing to 2.0 min.", "Its runs, timed or not, include those on the perfect crystal, and the semilocal search for the defect's structures."]}}